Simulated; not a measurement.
{"formula": "IrVI6", "space_group": "P-31m", "property": "effective masses", "method": {"name": "r²SCAN+U+rVV10 without spin–orbit coupling or phonons, as the bare bands' conductivity masses, averaged over each edge's carriers at 300 K", "program": "The DFT code and BoltzTraP2 26.3.1"}, "notes": ["A carrier's mass is the harmonic mean over directions.", "The distance to the next band is the least at one k-point, among the states within 0.1 eV of the edge.", "The masses are averaged over magnetic domains.", "Spin–orbit coupling on its heavy atoms can change the masses markedly.", "The moments are held in their order, which a real crystal may have lost at 300 K. Another order, even of nearly the same energy, can halve or double a heavy mass.", "These masses can depend strongly on the U, and with the same U two codes differed by a quarter in one of our tests. Real carriers in such a crystal may hop as small polarons, which are left out.", "The remaining notes are on the crystal's structure and ground state.", "In our tests on five chlorides and bromides, the gap in r²SCAN with a U was up to 1.5 eV too narrow.", "r²SCAN+U+rVV10 can choose the wrong magnetic order, or give one to a crystal that really has none."], "caution": "Some of these results are doubtful; see the notes after them.", "values": {"electron_mass_mₑ": 2.5, "electron_masses_by_direction_mₑ": {"in the ab plane": 11, "along c": 1.0}, "electron_density_of_states_mass_mₑ": 3.6, "effective_density_of_conduction_states_at_300_K_per_cm3": 1.7e+20, "distance_to_the_next_conduction_band_of_its_spin_eV": 0.81, "hole_mass_mₑ": 3.4, "hole_masses_by_direction_mₑ": {"in the ab plane": 2.9, "along c": 5.3}, "hole_density_of_states_mass_mₑ": 3.4, "effective_density_of_valence_states_at_300_K_per_cm3": 1.6e+20, "distance_to_the_next_valence_band_of_its_spin_eV": 0.0}, "structure": {"cell": {"a": 7.057, "c": 6.407}, "sites": [["Ir", "1a", 0, 0, 0], ["V", "1b", 0, 0, 0.5], ["I", "6k", 0.3119, 0, 0.2408]], "relaxed_in": "r²SCAN+U+rVV10 (U = 1 eV on V)", "starting_structure": "a calculated one, made by putting other elements into a structure from the Materials Project or the Crystallography Open Database and relaxing it with the learned potential PET-OMat"}, "ground_state": {"method": "r²SCAN+U+rVV10", "program": "dft", "energy_above_hull_meV_per_atom": 34, "magnetic_order": "antiferromagnetic", "kind_of_order_is_decided_in_this_method": false}, "notes_on_the_results": {"notes": ["The gap of these bands, 0.74 eV, is well under HSE06's, 1.74, but HSE06 can overstate the gaps of such compounds, so either may be the nearer.", "The magnetic cell is twice as large as the crystal's primitive cell. That folds the bands, so the next band can be the same one, brought from another wavevector.", "The remaining notes are on the crystal's structure and ground state.", "The magnetic order is undecided, since the lowest states are too close to rank with confidence.", "The gap depends on the order: in r²SCAN+U+rVV10 and on the same k-points, another state, with a net moment of 2.0 μB per formula unit, has a gap that is 0.10 eV narrower."], "on_the_method": {"known_error": "We have no test on magnets or on bands as narrow as its holes', whose masses depend strongly on the functional and the U, and whose real carriers often hop as small polarons."}}, "run_times": {"this_property": ["r²SCAN+U+rVV10 single point with band energies, 6 runs (16 atoms, 96 k-points, spin-polarised): from 20 s (bands at 38 k-points) to 3.5 min (bands at 320 k-points) on 16 vCPUs, summing to 11 min.", "BoltzTraP2, band interpolation and Boltzmann transport (16 atoms, 18 bands, 530 irreducible k-points): 21 s on 4 vCPUs (Intel Xeon).", "Together these used 2.9 vCPU-hours."]}}